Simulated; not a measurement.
{"formula": "Zr2NiSi3", "space_group": "Fmmm", "property": "Bader charges", "method": {"name": "r²SCAN, with Bader's analysis of the density", "program": "our DFT code", "known_error": "In our tests on over 100 crystals, our DFT code's and VASP's mean charges of an element differed by 0.01 e in the median, and by about 0.3 e at most, in perchlorates, where our DFT code's match a calculation with all the electrons."}, "notes": ["A Bader charge is not an oxidation state: in a salt it's usually smaller, and in an alloy it also counts how the atoms share the space.", "Our own script averages the atoms' charges, and gives any maximum of the density on a bond between two like atoms of a non-metal or metalloid to those atoms.", "Electrons between the atoms, as in an electride, count as an atom's unless the density has a maximum there."], "structure": {"cell": {"a": 7.399, "b": 7.7, "c": 13.339}, "sites": [["Zr", "8f", 0.25, 0.25, 0.25], ["Zr", "8g", 0.2396, 0, 0], ["Ni", "8i", 0, 0, 0.334], ["Si", "8i", 0, 0, 0.173], ["Si", "16m", 0, 0.241, 0.4137]], "relaxed_in": "r²SCAN", "starting_structure": "a calculated one from the Alexandria database"}, "values": {"mean_charges_e": {"Zr": 1.58, "Ni": -1.3, "Si": -0.62}, "mean_basin_volumes_Å3": {"Zr": 14.1, "Ni": 16.0, "Si": 16.9}}, "ground_state": {"method": "r²SCAN", "program": "our DFT code", "energy_above_hull_meV_per_atom": 44, "magnetic_order": "none"}, "run_times": {"this_property": ["Our DFT code, r²SCAN single point with Bader charges (12 atoms, 512 k-points): 16 s on 16 vCPUs (AMD EPYC)."]}}